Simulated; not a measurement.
{"material": "amorphous Sb₄₉Ge₂₀Te₃₁", "family": "selector and phase-change alloys", "design": {"base": "Sb", "second": "Ge", "second_percent": 20, "third": "Te", "third_percent": 31, "fourth": null, "fourth_percent": 0}, "nominal_atomic_percent": {"Ge": 20.0, "Sb": 49.0, "Te": 31.0}, "method": "A learned potential (a NEP) cooled 6 melts of about 100 atoms (starting temperature 1200 K) at 0.7 K/ps, under 0.3 GPa, and another, PET-MAD, annealed them. r²SCAN+rVV10 then relaxed each glass's atoms and volume at 0 K. The melts were cooled under a load, which was chosen to bring six trial glasses near their measured densities. So fast a quench leaves more disorder than a real glass has, and the composition may really crystallise or unmix. VASP then calculated the cells in r²SCAN+rVV10 at one k-point, without spin. A cell counts as relaxed if no force is over 0.15 eV/Å. A learned potential proposes how the ions follow a strain or a field, and directions in which it slides are pinned. That can leave one cell's modulus a fifth too high. The moduli are Voigt's averages, an upper bound. Neighbours are counted within 0.4 Å of the sum of their covalent radii but not across four-membered rings, and their means are over the atoms. The mean bond length averages each kind of bond's median. The formation energy is from the elements' crystals and molecules, whose runs had their own cutoff and k-meshes, with no correction. The electrons' responses are plain r²SCAN's. The spectrum is of independent electrons on a finer mesh, with the empty bands raised by HSE06's shift. Tauc's line is fitted where α is 100,000 to 400,000 per cm. The index is at 1550 nm, from that spectrum alone. The index leaves out the defects' absorption, below the Tauc gap or under 0.25 eV in r²SCAN. A nearly gapless cell's index can be a fifth from the others'.", "check_against_measurements": {"summary": "Against measurements on chalcogenide films and glasses, this method's mean error, and its root-mean-square error in a change, were: density 3% low and 4% (32 cases, and 1 with no value); Young's modulus 14% low and 20% (32 cases); index 7% high and 11% (18 cases); dielectric constant κ 4% high and 24% (8 cases, and 2 with no value); Tauc gap 22% low and 29% (27 cases). Over amorphous materials of all sorts, they were 1% high and 2% for 50 bond lengths, and 1% high and 13% for 53 coordination numbers. Between like materials the Tauc gap did no better than predicting no change. There were too few cases to judge dielectric constant κ. No formation energy or thermal conductivity was compared.", "properties": {"density": {"bar": "met", "least_change_taken_as_resolved": "10%"}, "Young's modulus": {"bar": "missed, with an error in a change of 20%, against a bar of 13% and 44% for predicting no change", "least_change_taken_as_resolved": "22%"}, "refractive index": {"bar": "missed, with an error in a change of 11%, against a bar of 3.5% and 22% for predicting no change", "least_change_taken_as_resolved": "13%"}, "mean bond length": {"bar": "missed, with an error in a change of 2.7% among films, against a bar of 2% and 22% for predicting no change", "least_change_taken_as_resolved": "4%"}, "mean coordination number": {"bar": "missed, with an error in a change of 13% (15% among films), against a bar of 10% and 69% for predicting no change", "least_change_taken_as_resolved": "17%"}}, "failed": {"Tauc gap, between like materials": "an error in a change of 29%, against a bar of 9% and 24% for predicting no change"}}, "density_g_per_cm3": {"mean": 5.908, "standard_error": 0.016, "cells": 6}, "youngs_modulus_gpa": {"mean": 30.126, "standard_error": 0.618, "cells": 6}, "refractive_index": {"mean": 5.728, "standard_error": 0.045, "cells": 4}, "mean_coordination": {"mean": 3.007, "standard_error": 0.02, "cells": 6}, "mean_bond_length_angstrom": {"mean": 2.81, "standard_error": 0.006, "cells": 6}, "formation_energy_ev_per_atom": {"mean": 0.088, "standard_error": 0.001, "cells": 6}, "reuss_lower_bound_on_youngs_modulus_gpa": 26.891, "neighbours": {"Ge": {"Ge": {"number": 0.883, "median_distance_angstrom": 2.499}, "Sb": {"number": 1.475, "median_distance_angstrom": 2.703}, "Te": {"number": 1.392, "median_distance_angstrom": 2.693}}, "Sb": {"Ge": {"number": 0.602, "median_distance_angstrom": 2.703}, "Sb": {"number": 1.769, "median_distance_angstrom": 2.937}, "Te": {"number": 0.83, "median_distance_angstrom": 2.899}}, "Te": {"Ge": {"number": 0.898, "median_distance_angstrom": 2.693}, "Sb": {"number": 1.312, "median_distance_angstrom": 2.899}}}, "notes_on_the_results": {"remarks": ["Cell 1 gave no response to a field. The electrons didn't reach self-consistency.", "Cell 2 gave no response to a field. Its gap in r²SCAN is under 0.25 eV, which is too narrow for a finite field.", "Cell 3 gave no response to a field. Its gap in r²SCAN is under 0.25 eV, which is too narrow for a finite field.", "Cell 4 gave no response to a field. Its gap in r²SCAN is under 0.25 eV, which is too narrow for a finite field.", "HSE06's highest filled and lowest empty levels at Γ, which may be a defect's, lie 0.60, 0.50, 0.43, 0.45 eV apart in the cells. It puts the six levels on each side of the gap 0.20 eV further apart, on average, than r²SCAN does.", "No Tauc gap is given, since the fitted line ends below the cells' lowest transitions.", "The cells' own indices are 5.759, 5.619, 5.833, 5.701, and those cells' mean density is 5.904 g/cm³.", "These cells' mean spectrum absorbs at the index's wavelength (α is about 100,000 cm⁻¹), so that figure is the real part."]}, "run_times": ["melt and quench on a learned NEP in LAMMPS, and an anneal on PET-MAD-S 1.6, 6 runs (98 to 102 atoms): 738 to 1,216 s each on 4 vCPUs (AMD EPYC, Intel Xeon).", "r²SCAN+rVV10 relaxation in VASP, 6 runs (98 to 102 atoms): 619 to 2,013 s each on 16 vCPUs (AMD EPYC).", "a step, with no result, 4 runs: 93 to 7,977 s each on 16 vCPUs (AMD EPYC).", "r²SCAN+rVV10 elastic constants in VASP, 6 runs (98 to 102 atoms): 869 to 1,778 s each on 16 vCPUs (AMD EPYC, Intel Xeon).", "HSE06 levels in VASP, 4 runs (98 to 102 atoms): 178 to 218 s each on 16 vCPUs (AMD EPYC).", "r²SCAN optical spectrum in VASP, 4 runs (98 to 102 atoms): 449 to 730 s each on 16 vCPUs (AMD EPYC)."]}